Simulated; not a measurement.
{"formula": "Fr2CoF5", "space_group": "Pmmm", "property": "electric field gradients and quadrupole couplings", "method": {"name": "r²SCAN+U (U = 2.3 eV on Co)", "program": "dft", "known_error": "In our tests on 74 crystals, none a known magnet or with a U, 83 quadrupole couplings lay typically 10% from the measured ones, but small ones can be far off, and in four salts with nearly degenerate d orbitals Fe's Mössbauer splittings were mostly 1.6 to 3 times too large."}, "notes": ["The gradients are for atoms at rest. Vzz is the tensor's principal value of largest size. A coupling is the size of eQVzz/h, for the isotope's tabulated quadrupole moment Q (Stone, IAEA, INDC(NDS)-0833, 2021). A site's number counts its element's sites in the structure's order.", "We haven't compared a gradient at Fr1 and Fr2 with measurement, so the known error doesn't cover it.", "The gradients are those of the magnetic state, whose order, uneven filling of the orbitals or slight distortion can give a site a gradient or an asymmetry that the structure's symmetry forbids. Where it makes a site's atoms differ, the largest is given. An NQR line leaves out the hyperfine field of that order, which would split it.", "The values leave out spin–orbit coupling.", "The remaining notes are on the crystal's structure and ground state.", "Nearly all the compounds of Fr from which the hull is built are copies of like elements' compounds, so a missing competing phase is likelier than usual.", "In our tests on five chlorides and bromides, the gap in r²SCAN with a U was up to 1.5 eV too narrow. We have tested no fluoride, whose gap may be several eV too narrow.", "r²SCAN+U can choose the wrong magnetic order, or give one to a crystal that really has none.", "With a U, an order of the d orbitals can distort a crystal far more than it really does."], "caution": "Some of these results are doubtful; see the notes after them.", "values": {"sites": {"Fr1": {"Vzz_1e21_V_per_m2": 23.4, "asymmetry": 0.76}, "Fr2": {"Vzz_1e21_V_per_m2": 22.9, "asymmetry": 0.92}, "Co": {"Vzz_1e21_V_per_m2": 19.5, "asymmetry": 0.71, "Vzz_axis": "along c", "isotope": "59Co", "quadrupole_coupling_size_MHz": 198, "highest_NQR_line_MHz": 40.2}, "F1": {"Vzz_1e21_V_per_m2": 12.8, "asymmetry": 0.2}, "F2": {"Vzz_1e21_V_per_m2": 7.95, "asymmetry": 0.1}}}, "structure": {"cell": {"a": 4.061, "b": 6.653, "c": 6.749}, "sites": [["Fr", "1a", 0, 0, 0], ["Fr", "1g", 0, 0.5, 0.5], ["Co", "1d", 0.5, 0, 0.5], ["F", "1c", 0, 0, 0.5], ["F", "4v", 0.5, 0.198, 0.2989]], "relaxed_in": "r²SCAN+U (U = 2.3 eV on Co)", "starting_structure": "a guess, made by putting other elements into another crystal's structure, with its cell estimated from like compounds, by learned potentials and a fit to DFT's volumes"}, "ground_state": {"method": "r²SCAN+U", "program": "dft", "energy_above_hull_meV_per_atom": 0, "magnetic_order": "antiferromagnetic"}, "notes_on_the_results": {"notes": ["By Löwdin's projections, Co's d orbitals hold 6.72 electrons, and dxy + dx²−y² − (dxz + dyz)/2 − dz² is +0.76, with z along the axis of Vzz. These counts move charge from anions to cations, so they compare only between sites with like neighbours, and to about 0.03 electron. A positive imbalance makes Vzz more positive, but uneven p orbitals, which aren't counted, often outweigh it.", "Where the asymmetry is near 1, Vzz's sign and axis say little.", "The remaining notes are on the crystal's structure and ground state.", "The crystal's structure is within 0.1 Å of space group P4/mmm.", "The crystal's relaxation began in space group P4/mmm with 8 atoms in the primitive cell, and didn't keep that symmetry.", "The electrons with a U may settle in several states, and this is the lowest that a search found in this cell."]}, "run_times": {"this_property": ["r²SCAN+U single point with electric field gradients (16 atoms, 96 k-points, spin-polarised): 27 s on 16 vCPUs (Intel Xeon).", "r²SCAN+U single point (16 atoms, 96 k-points, spin-polarised): 30 s on 16 vCPUs (Intel Xeon).", "Together these used 15 vCPU-minutes."]}}